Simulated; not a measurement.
{"formula": "CaMg2In3", "space_group": "P6_3/mmc", "property": "orbital make-up of the electronic states", "method": {"name": "r²SCAN, with Löwdin's projections of the states", "program": "our DFT code", "known_error": "In our tests on 61 crystals, our DFT code and VASP agreed within 0.05 eV on a centre and 1 point on a share nine times in ten, but another choice of orbitals often changes a share by 10 to 60% of itself, and typically moves a centre by 0.1 eV, or by 0.3 for an early metal's d and 0.7 for a metal's p."}, "notes": ["Our DFT code projects the states on free atoms' orbitals, made orthogonal by Löwdin's method, and our own script averages over energy, so counts and shares are approximate.", "A shell's centre is the mean energy of the middle 80% of its filled states, over all its element's atoms, and its marks are the means around their 10% and 90% points. Its count includes its share of the bonds, so a formally empty shell has one too.", "Energies are from the Fermi level, and states are counted down to −17 eV. A shell may have gaps between its marks, so its centre is a mean and needn't be a level. Weight in a distant band can pull a mark far out, and the centre too.", "Densities of states are of both spins, and are converged to about 5%, except beside narrow peaks and in dips. Those at the Fermi level are averaged over about 0.1 eV, so beside a steep edge they take in its tail.", "The rest of the states lies in shells that aren't named, such as most elements' outer s, or in no orbital, as between the atoms. Most metals' empty p shells aren't projected on, so their neighbours' counts and shares take in part of that weight.", "The empty d shell of Ca is projected on for the shares, and not for the counts.", "The d shell of Ca is wide enough to take in part of the neighbours' states, so its weight at the Fermi level can be too high.", "These states are calculated without spin–orbit coupling, which would split In 5p."], "values": {"filled_shells": {"In 5s": {"electrons_per_atom": 1.5, "centre_eV": -5.34, "lower_mark_eV": -7.8, "upper_mark_eV": -1.4}, "In 5p": {"electrons_per_atom": 2.7, "centre_eV": -2.51, "lower_mark_eV": -6.1, "upper_mark_eV": -0.5}}, "states_at_the_fermi_level_per_eV_per_atom": 0.37, "mean_states_per_eV_per_atom_in_ranges_from_the_fermi_level": {"−1.5 to 0 eV": 0.44, "−0.3 to 0 eV": 0.43, "0 to 0.3 eV": 0.37, "0 to 1.5 eV": 0.39}, "shares_at_the_fermi_level_percent": {"In 5p": 54, "Ca 3d": 18, "In 5s": 13, "the rest": 15}, "states_at_the_fermi_level_per_eV_per_atom_of_its_element": {"Ca 3d": 0.41, "In 5s": 0.095, "In 5p": 0.4}}, "structure": {"cell": {"a": 5.111, "c": 13.345}, "sites": [["Ca", "2b", 0, 0, 0.25], ["Mg", "4f", "1/3", "2/3", 0.0927], ["In", "2a", 0, 0, 0], ["In", "4f", "1/3", "2/3", 0.6388]], "relaxed_in": "r²SCAN", "starting_structure": "a calculated one from the Alexandria database"}, "ground_state": {"method": "r²SCAN", "program": "our DFT code", "energy_above_hull_meV_per_atom": 89, "magnetic_order": "none"}, "notes_on_the_results": {"notes": ["Within 1.5 eV of the Fermi level the density of states, per eV and atom and averaged over about 0.1 eV, is highest (0.54) at +0.80 eV. Within 1.5 eV of the Fermi level it is lowest (0.28) at +0.50 eV."]}, "run_times": {"this_property": ["Our DFT code, r²SCAN single point with density of states, 2 runs (12 atoms, 192 k-points, 1,125-point k-mesh for the density of states): 18 to 20 s each on 16 vCPUs (AMD EPYC).", "Of these, the runs added for the analysis of the shells (methods run: r²SCAN) used 5.3 vCPU-minutes.", "Of these, the runs added for the analysis of the Fermi level (methods run: r²SCAN) used 4.8 vCPU-minutes.", "A calculation may also rest on runs that weren't added for it."]}}